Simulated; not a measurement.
{"formula": "YAg4Zn2", "space_group": "I4/mmm", "property": "Bader charges", "method": {"name": "r²SCAN, with Bader's analysis of the density", "program": "our DFT code", "known_error": "In our tests on over 100 crystals, our DFT code's and VASP's mean charges of an element differed by 0.01 e in the median, and by about 0.3 e at most, in perchlorates, where our DFT code's match a calculation with all the electrons."}, "notes": ["A Bader charge is not an oxidation state: in a salt it's usually smaller, and in an alloy it also counts how the atoms share the space.", "Our own script averages the atoms' charges, and gives any maximum of the density on a bond between two like atoms of a non-metal or metalloid to those atoms.", "Electrons between the atoms, as in an electride, count as an atom's unless the density has a maximum there."], "structure": {"cell": {"a": 6.945, "c": 5.246}, "sites": [["Y", "2a", 0, 0, 0], ["Ag", "8h", 0.3032, 0.3032, 0], ["Zn", "4d", 0, 0.5, 0.25]], "relaxed_in": "r²SCAN", "starting_structure": "a calculated one from the Alexandria database"}, "values": {"mean_charges_e": {"Y": 1.73, "Ag": -0.52, "Zn": 0.18}, "mean_basin_volumes_Å3": {"Y": 16.0, "Ag": 20.3, "Zn": 14.7}}, "ground_state": {"method": "r²SCAN", "program": "our DFT code", "energy_above_hull_meV_per_atom": 46, "magnetic_order": "none"}, "run_times": {"this_property": ["Our DFT code, r²SCAN single point with Bader charges (7 atoms, 720 k-points): 15 s on 4 vCPUs (AMD EPYC)."]}}